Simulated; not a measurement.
{"formula": "RbF", "space_group": "Fm-3m", "property": "large polarons", "method": {"name": "r²SCAN, by Fröhlich's model and Feynman's solution of it, from the band masses, the Born charges and the vibrations at Γ", "program": "dft", "known_error": "In our tests on six simple semiconductors and halides, the electrons' coupling lay within 20% of the value that follows from measurements in five (listed by Devreese, arXiv:cond-mat/0004497) and was half of it in CuCl (whose measured phonon we took from memory), and holes, edges of d or f bands and compounds of Pb, Bi or Po weren't tested."}, "notes": ["Masses are in electron masses, at the polar phonons' energy from each band edge, and α is the Fröhlich coupling. The model leaves out short-range forces, which can trap a carrier whatever its α.", "The remaining notes are on the crystal's structure and ground state.", "The gap of a halide in r²SCAN is typically 25 to 35% too narrow, by our tests."], "structure": {"cell": {"a": 5.635}, "sites": [["Rb", "4a", 0, 0, 0], ["F", "4b", 0.5, 0.5, 0.5]], "relaxed_in": "r²SCAN", "starting_structure": "a measured one from the Crystallography Open Database"}, "values": {"electron_frohlich_coupling": 4.53, "electron_polaron_binding_meV": 164, "electron_polaron_mass_m_e": 1.5, "hole_frohlich_coupling": 14.0, "hole_polaron_binding_meV": null, "hole_polaron_mass_m_e": null, "mean_longitudinal_polar_phonon_meV": 34}, "ground_state": {"method": "r²SCAN", "program": "dft", "energy_above_hull_meV_per_atom": 0, "magnetic_order": "none"}, "notes_on_the_results": {"notes": ["ε∞ is 2.04 and ε₀ is 6.10, and 1/ε∞ − 1/ε₀, as a mean over directions, is 0.327. The longitudinal polar modes that screen most lie at about 34 meV.", "Electrons, at Γ: the conductivity mass is 0.48, and α uses ⟨√m⟩² = 0.48. Summed over the polar modes, α is 4.53, and with a mean phonon of 34 meV the length √(ħ/2mω) is 15.3 Å. The polaron is bound by 164 meV, and its mass is 1.5.", "Holes, at X: the conductivity mass is 2.7, and α uses ⟨√m⟩² = 4.5. Summed over the polar modes, α is 13.96, and with a mean phonon of 34 meV the length √(ħ/2mω) is 5.0 Å. The polaron is bound by 796 meV, and its mass is 5700. With the band's anisotropy, the coupling is taken to add to the polaron's mass as α = 18.63 would in a round band. By direction and band, the masses run from about 1.1 to 19 or more, so one mass stands for them only roughly. The polaron's binding and mass count as no value, since so strongly coupled a carrier may well trap itself and hop, which a large polaron's model doesn't describe. Another valley at Γ, 0.11 eV further from the gap, is left out."]}, "run_times": {"this_property": ["r²SCAN DFPT Γ-point phonons, permittivity and Born charges with their ground state (2 atoms, 6×6×6 k-mesh, further k-points of its own for the field's response): 15 s on 4 vCPUs (Intel Xeon).", "r²SCAN single point with band energies, 4 runs (2 atoms, 6×6×6 k-mesh): from 3 s (bands at 49 k-points) to 6 s (bands at 2 k-points) on 4 vCPUs (Intel Xeon), summing to 16 s.", "Together these used 2.1 vCPU-minutes."]}}